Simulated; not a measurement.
{"formula": "LaPdAl3", "space_group": "I-4m2", "property": "orbital make-up of the electronic states", "method": {"name": "r²SCAN, with Löwdin's projections of the states", "program": "our DFT code", "known_error": "In our tests on 61 crystals, our DFT code and VASP agreed within 0.05 eV on a centre and 1 point on a share nine times in ten, but another choice of orbitals often changes a share by 10 to 60% of itself, and typically moves a centre by 0.1 eV, or by 0.3 for an early metal's d and 0.7 for a metal's p."}, "notes": ["Our DFT code projects the states on free atoms' orbitals, made orthogonal by Löwdin's method, and our own script averages over energy, so counts and shares are approximate.", "A shell's centre is the mean energy of the middle 80% of its filled states, over all its element's atoms, and its marks are the means around their 10% and 90% points. Its count includes its share of the bonds, so a formally empty shell has one too.", "Energies are from the Fermi level, and states are counted down to −12 eV, or −17 for La 5d and Al 3p. A shell may have gaps between its marks, so its centre is a mean and needn't be a level. Weight in a distant band can pull a mark far out, and the centre too.", "Densities of states are of both spins, and are converged to about 5%, except beside narrow peaks and in dips. Those at the Fermi level are averaged over about 0.1 eV, so beside a steep edge they take in its tail.", "The rest of the states lies in shells that aren't named, such as most elements' outer s, or in no orbital, as between the atoms. Most metals' empty p shells aren't projected on, so their neighbours' counts and shares take in part of that weight.", "The d shell of La is wide enough to take in part of the neighbours' states, so its weight in the filled states and at the Fermi level can be too high.", "The f shell of La is empty in the free atom, so its count is mixed in from other states, and its weight in the filled states and at the Fermi level depends much on the projection."], "structure": {"cell": {"a": 4.314, "c": 10.943}, "sites": [["La", "2a", 0, 0, 0], ["Pd", "2c", 0, 0.5, 0.25], ["Al", "2d", 0, 0.5, 0.75], ["Al", "4e", 0, 0, 0.3802]], "relaxed_in": "r²SCAN", "starting_structure": "a guess, made by putting other elements into another crystal's structure, and relaxing or resizing it with learned potentials"}, "values": {"filled_shells": {"La 5d": {"electrons_per_atom": 2.2, "centre_eV": -1.91, "lower_mark_eV": -5.9, "upper_mark_eV": -0.2}, "La 4f": {"electrons_per_atom": 0.1, "centre_eV": -1.6, "lower_mark_eV": -4.3, "upper_mark_eV": -0.2}, "Pd 4d": {"electrons_per_atom": 9.3, "centre_eV": -3.23, "lower_mark_eV": -4.4, "upper_mark_eV": -1.8}, "Al 3p": {"electrons_per_atom": 2.2, "centre_eV": -2.74, "lower_mark_eV": -6.9, "upper_mark_eV": -0.5}}, "states_at_the_fermi_level_per_eV_per_atom": 0.44, "mean_states_per_eV_per_atom_in_ranges_from_the_fermi_level": {"−1.5 to 0 eV": 0.58, "−0.3 to 0 eV": 0.54, "0 to 0.3 eV": 0.39, "0 to 1.5 eV": 0.28}, "shares_at_the_fermi_level_percent": {"Al 3p": 42, "La 5d": 35, "Pd 4d": 10, "La 4f": 3, "the rest": 10}, "states_at_the_fermi_level_per_eV_per_atom_of_its_element": {"La 5d": 0.78, "La 4f": 0.066, "Pd 4d": 0.22, "Al 3p": 0.31}}, "ground_state": {"method": "r²SCAN", "program": "our DFT code", "energy_above_hull_meV_per_atom": 75, "magnetic_order": "none"}, "notes_on_the_results": {"notes": ["Within 1.5 eV of the Fermi level the density of states, per eV and atom and averaged over about 0.1 eV, is highest (0.92) at −0.50 eV. It stays above half of that from −1.33 to −0.03 eV. Within 1.5 eV of the Fermi level it is lowest (0.13) at +1.30 eV.", "The remaining notes are on the crystal's structure and ground state.", "The crystal lies 75 meV per atom above another structure of this formula, one from Alexandria in space group I4mm."]}, "run_times": {"this_property": ["Our DFT code, r²SCAN single point with density of states (5 atoms, 9×9×9 k-mesh, 16×16×16 k-mesh for the density of states): 47 s on 4 vCPUs (Intel Xeon)."]}}